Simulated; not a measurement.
{"formula": "InSCl", "space_group": "P2_1/c", "property": "relaxed structure and formation energy", "method": {"name": "r²SCAN+rVV10", "program": "dft", "known_error": "On layered crystals in our tests, it missed measured formation enthalpies by 0.08 eV per atom and volumes by 1.9% on average. Its competing phases and elements may have used any of our builds. Put on one zero, their energies agreed within 0.13 meV per atom in nine of ten, but about one magnetic run in fifty ended in another state."}, "notes": ["A learned potential took the relaxation's first steps, and DFT finished it. No distortion of lower symmetry was looked for, except any that an order of spins or orbitals brings, so the crystal may be unstable against one.", "The hull is built from a list of measured and predicted phases of these elements, in the same method. Most of those were relaxed by a learned potential and then loosely by DFT, which in a few left the potential's cell as it was.", "The formation energy is relative to fcc In, orthorhombic S₈ and Cl₂ molecules.", "The gap in r²SCAN+rVV10 is typically 20 to 30% too narrow, by our tests."], "caution": "Some of these results are doubtful; see the notes after them.", "structure": {"cell": {"a": 6.441, "b": 7.345, "c": 6.714, "beta": 112.4}, "sites": [["In", "4e", 0.0274, 0.1265, 0.2319], ["S", "4e", 0.2346, 0.122, 0.9741], ["Cl", "4e", 0.256, 0.6225, 0.0156]], "relaxed_in": "r²SCAN+rVV10", "before_relaxation": {"source": "a calculated one from the Alexandria database", "space_group": "P2_1/c", "cell": {"a": 7.068, "b": 7.375, "c": 6.929, "beta": 111.95}, "sites": [["In", "4e", 0.032, 0.13, 0.225], ["S", "4e", 0.2152, 0.1188, 0.9657], ["Cl", "4e", 0.2365, 0.6195, 0]]}}, "values": {"formation_energy_eV_per_atom": -1.083, "energy_above_hull_meV_per_atom": 0, "cohesive_energy_eV_per_atom": 3.43, "band_gap_eV": 2.84, "gap_is_direct": true, "least_direct_gap_eV": 2.84, "density_g_per_cm3": 4.12, "volume_Å3_per_atom": 24.47, "magnetic_order": "none", "dimensions_of_bonding": 2, "is_polar": false, "nearest_neighbours_Å": {"In–S": 2.49, "In–Cl": 2.65}, "neighbours": {"In": "3 S (1 at 2.49, 1 at 2.51 and 1 at 2.56 Å) and 3 Cl (1 at 2.65, 1 at 2.68 and 1 at 2.93 Å) [InS₃Cl₃ octahedron, uneven bonds, angles 83 to 101°]", "S": "3 In (1 at 2.49, 1 at 2.51 and 1 at 2.56 Å)", "Cl": "3 In (1 at 2.65, 1 at 2.68 and 1 at 2.93 Å)"}, "shortest_distances_of_other_pairs_Å": {"In–In": 3.53}, "lowest_mixture_of_other_formulas": [{"formula": "In2S3", "space_group": "I4_1/amd", "share_of_atoms": 0.556, "formation_energy_eV_per_atom": -0.772, "structure_is_from": "the Materials Project"}, {"formula": "InCl3", "space_group": "C2/m", "share_of_atoms": 0.444, "formation_energy_eV_per_atom": -1.461, "structure_is_by_analogy": true}], "energy_above_that_mixture_meV_per_atom": -5}, "notes_on_the_results": {"notes": ["Through its 3 S and 3 Cl, In shares edges with 6 In.", "The strongest bonds, judged by their lengths, form layers, and the shortest contact between those is Cl–Cl at 3.70 Å.", "Learned potentials relaxed some other structures of this formula and put them higher, and DFT didn't calculate them, so one may still be lower.", "No moments survive from a start with parallel spins.", "The band gap is direct, at Γ."]}, "run_times": {"relaxation_and_ground_state": ["The learned potential PET-MAD, first guess at the structure, which DFT may not use (12 atoms): 10 s on 4 vCPUs (AMD EPYC).", "r²SCAN+rVV10 single point (12 atoms, 36 k-points, spin-polarised): 26 s on 4 vCPUs (Intel Xeon).", "r²SCAN+rVV10 relaxation, 2 runs (12 atoms): 4 s (36 k-points, 8 steps) and 4 s (150 k-points, 2 steps) on 16 vCPUs (AMD EPYC).", "r²SCAN+rVV10 single point with band energies (12 atoms, 45 k-points, bands at 98 k-points): 10 s on 16 vCPUs (Intel Xeon).", "r²SCAN+rVV10 single point with band energies (12 atoms, 45 k-points, bands at 5 k-points): 18 s on 4 vCPUs (Intel Xeon).", "Together these used 8.4 vCPU-minutes."]}}